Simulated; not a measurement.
{"formula": "Ir4Si5", "space_group": "P-4c2", "property": "orbital make-up of the electronic states", "method": {"name": "r²SCAN, with Löwdin's projections of the states", "program": "our DFT code", "known_error": "In our tests on 61 crystals, our DFT code and VASP agreed within 0.05 eV on a centre and 1 point on a share nine times in ten, but another choice of orbitals often changes a share by 10 to 60% of itself, and typically moves a centre by 0.1 eV, or by 0.3 for an early metal's d and 0.7 for a metal's p."}, "notes": ["Our DFT code projects the states on free atoms' orbitals, made orthogonal by Löwdin's method, and our own script averages over energy, so counts and shares are approximate.", "A shell's centre is the mean energy of the middle 80% of its filled states, over all its element's atoms, and its marks are the means around their 10% and 90% points. Its count includes its share of the bonds, so a formally empty shell has one too.", "Energies are from the valence-band top, and states are counted down to −12 eV, or −17 for Si 3p. A shell may have gaps between its marks, so its centre is a mean and needn't be a level. Weight in a distant band can pull a mark far out, and the centre too.", "The shares of the highest filled and the lowest empty state are means over any states that are degenerate with them. Those within 0.3 eV can differ, since a flatter band nearby can outweigh that state.", "The rest of the states lies in shells that aren't named, such as most elements' outer s, or in no orbital, as between the atoms. Most metals' empty p shells aren't projected on, so their neighbours' counts and shares take in part of that weight.", "These states are calculated without spin–orbit coupling, which would split Ir 5d.", "The remaining notes are on the crystal's structure and ground state.", "In an intermetallic compound, boride, carbide or silicide of a transition metal, the gap in r²SCAN can be too wide as well as too narrow."], "caution": "The crystal's structure or ground state is in some doubt; see the notes after the results.", "structure": {"cell": {"a": 5.478, "c": 17.833}, "sites": [["Ir", "2a", 0, 0, 0.25], ["Ir", "2c", 0, 0, 0], ["Ir", "4h", 0.5, 0.5, 0.1355], ["Ir", "4i", 0, 0.5, 0.0552], ["Ir", "4i", 0, 0.5, 0.323], ["Si", "4e", 0.3268, 0.3268, 0.25], ["Si", "8j", 0.1448, 0.2129, 0.6413], ["Si", "8j", 0.1915, 0.3444, 0.4432]], "relaxed_in": "r²SCAN", "starting_structure": "a guess, made by putting other elements into another crystal's structure, and relaxing or resizing it with learned potentials"}, "values": {"filled_shells": {"Ir 5d": {"electrons_per_atom": 8.1, "centre_eV": -4.09, "lower_mark_eV": -7.1, "upper_mark_eV": -1.8}, "Si 3p": {"electrons_per_atom": 2.6, "centre_eV": -4.75, "lower_mark_eV": -8.9, "upper_mark_eV": -1.4}}, "shares_within_0.3_eV_of_the_valence_band_top_percent": {"Si 3p": 59, "Ir 5d": 23, "the rest": 18}, "shares_within_0.3_eV_of_the_conduction_band_bottom_percent": {"Ir 5d": 59, "Si 3p": 28, "the rest": 13}, "shares_of_the_highest_filled_state_percent": {"Si 3p": 50, "Ir 5d": 33, "the rest": 17}, "shares_of_the_lowest_empty_state_percent": {"Ir 5d": 65, "Si 3p": 25, "the rest": 11}}, "ground_state": {"method": "r²SCAN", "program": "our DFT code", "energy_above_hull_meV_per_atom": 35, "magnetic_order": "none"}, "notes_on_the_results": {"notes": ["The remaining notes are on the crystal's structure and ground state.", "The crystal lies 35 meV per atom above another structure of this formula, one from the Materials Project in space group P2_1/m."]}, "run_times": {"this_property": ["Our DFT code, r²SCAN single point with density of states (36 atoms, 108 k-points, 400-point k-mesh for the density of states): 4.4 min on 16 vCPUs (Intel Xeon)."]}}